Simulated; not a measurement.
{"formula": "Sr2LaGaO5", "space_group": "Fmmm", "property": "point defect", "of": {"defect": "O vacancy", "site": ["O", "8e", 0.25, 0.25, 0]}, "method": {"name": "HSE06 supercell at one k-point, with the atoms held where r²SCAN left them after a search in PBEsol, and corrected for its size", "program": "VASP 6.6.1, with our DFT code for the band gap and the permittivities, and pydefect 0.10.1 for the correction", "known_error": "Seven anion vacancies' levels were 0.5 eV from measured ones on average."}, "notes": ["The remaining notes are on the crystal's structure and ground state.", "The gap in r²SCAN is typically 20 to 30% too narrow, by our tests."], "caution": "Some of these results are doubtful; see the notes after them.", "values": {"host_band_gap_eV": 4.99, "stable_charges": [2, 1, 0], "further_charges_may_be_stable": true, "transition_levels": [{"charges": "+2/+1", "above_valence_band_eV": 3.5, "below_conduction_band_eV": 1.49}, {"charges": "+1/0", "above_valence_band_eV": 4.35, "below_conduction_band_eV": 0.64}]}, "structure": {"cell": {"a": 9.583, "b": 9.702, "c": 11.353}, "sites": [["Sr", "8f", 0.25, 0.25, 0.25], ["Sr", "8g", 0.1734, 0, 0], ["La", "8h", 0, 0.3208, 0], ["Ga", "8i", 0, 0, 0.2486], ["O", "8e", 0.25, 0.25, 0], ["O", "16m", 0, 0.1474, 0.1463], ["O", "16n", 0.1429, 0, 0.356]], "relaxed_in": "r²SCAN", "starting_structure": "a calculated one from the Materials Project"}, "ground_state": {"method": "r²SCAN", "program": "our DFT code", "energy_above_hull_meV_per_atom": 4, "magnetic_order": "none"}, "notes_on_the_results": {"notes": ["Charges from +2 to 0 were calculated, in a supercell of 72 atoms whose images lie 9.7 Å apart. There, at one mean-value k-point, away from Γ, VASP relaxed eight defect structures with PBEsol, and then, with r²SCAN, the best at each charge that the defect held. A relaxation stops, often at its first step in the second functional, once it is predicted to gain under 4 meV more in the first or 8 meV in the second, and that gain is counted. One that runs out of steps may have up to 50 meV left. The size correction (after Kumagai and Oba) uses a static permittivity of 36 to 53 by axis. Of three sites it is on the one that is lowest at a charge of +2, by 0.84 and 1.86 eV in PBEsol. Its other charges were started only there, and on another site its levels may differ.", "VASP then ran HSE06 on three of the defect's structures and on the perfect cell, with the atoms held. Those are the states that were stable in r²SCAN or might become so, and the hybrid hasn't tested any other charge. The valence-band top is the perfect cell's highest level, moved by r²SCAN's step from its k-point to the true top, and the gap of 5.0 eV is HSE06's by our DFT code.", "As the Fermi level rises through the gap, the defect's charge goes from +2 to +1, then 0. (+2/+1) lies 3.50 eV above the valence-band top and 1.49 eV below the conduction-band bottom. (+1/0) lies 4.35 eV above the valence-band top and 0.64 eV below the conduction-band bottom. No negative state was found to be stable in the gap.", "Counting from the valence-band top, the study from r²SCAN's energies, in the same gap, has (+2/+1) at 3.43 eV; (+1/0) at 4.33 eV.", "At a charge of +2, its 2 nearest La (at first 2.49 Å away) move about 0.2 Å outwards, and its 4 nearest Sr (at first 2.53 to 2.84 Å away) move about 0.1 Å outwards. At a charge of +1, with one unpaired electron and 62% of the atoms' spin on two La and two Sr, its 2 nearest La (at first 2.49 Å away) move about 0.15 Å outwards, and its 4 nearest Sr (at first 2.53 to 2.84 Å away) move about 0.05 Å outwards. At a charge of 0, its 2 nearest La (at first 2.49 Å away) move about 0.1 Å outwards, and its 4 nearest Sr (at first 2.53 to 2.84 Å away) move by under 0.05 Å on average.", "Much of the conduction-band bottom lies on La, whose 4f levels r²SCAN misplaces, so the defect's levels are less sure than usual. No run was made at a negative charge, since the search stops where PBEsol shows no level of the defect's own for more electrons, so such a state isn't ruled out.", "HSE06 often makes so wide a gap too narrow, by a few tenths of an eV or, in the widest, by over 2 eV, so levels may lie further from one edge or both than is given, and one just inside the true gap may be missed."]}, "run_times": {"this_property": ["Our DFT code, r²SCAN single point (18 atoms, 32 k-points): 14 s on 4 vCPUs (Intel Xeon).", "Our DFT code, HSE06 single point with band energies (18 atoms, 3×3×3 k-mesh, bands at 2 k-points): 72 s on 16 vCPUs (Intel Xeon).", "Our DFT code, r²SCAN single point with band energies (18 atoms, 75 k-points, bands at 4 k-points): 26 s on 4 vCPUs (Intel Xeon).", "Our DFT code, r²SCAN DFPT Γ-point phonons, permittivity and Born charges with their ground state (18 atoms, 32 k-points, further k-points of its own for the field's response): 35 s on 16 vCPUs (AMD EPYC).", "pydefect, finite-size charge corrections, 10 runs: 2 to 3 s each on 4 vCPUs, summing to 26 s.", "Its runs, timed or not, include those on the perfect crystal, and the semilocal search for the defect's structures."]}}